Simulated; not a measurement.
{"formula": "KTl(HF2)2", "space_group": "I422", "property": "spin–orbit splittings at the band edges", "method": {"name": "r²SCAN with spin–orbit coupling", "program": "dft", "known_error": "In our tests on 11 semiconductors with no atom heavier than tellurium, r²SCAN's split-off energies were typically 5% under the measured ones (in Carrier and Wei, arXiv:cond-mat/0403409), while its gaps are usually too narrow, and its spin splittings have had only one test against measurement (Sakano et al., arXiv:1205.3005)."}, "notes": ["The bands, and so the gap, were made self-consistent with spin–orbit coupling, with no atom moved.", "Coordinates of k are in the reciprocal axes of the conventional cell.", "The remaining notes are on the crystal's structure and ground state.", "Without spin–orbit coupling, the gap in r²SCAN of a halide of Tl or Pb is typically about 10% too narrow.", "With spin–orbit coupling a gap in r²SCAN is usually too narrow, so it needn't be nearer the real one than the gap without."], "values": {"r²SCAN_gap_without_the_coupling_eV": 5.0, "r²SCAN_gap_with_the_coupling_eV": 4.7, "valence_top_at": "zone-boundary point k = (0, 0, 1)", "conduction_bottom_at": "near k = (0.54, 0.46, 0)", "valence_spin_splitting_meV": 0, "valence_spin_splitting_coefficient_α_eV_Å": "under 0.05", "conduction_spin_splitting_meV": 36, "conduction_spin_splitting_coefficient_α_eV_Å": 0.28}, "structure": {"cell": {"a": 5.72, "c": 7.056}, "sites": [["K", "2a", 0, 0, 0], ["Tl", "2b", 0, 0, 0.5], ["H", "4d", 0, 0.5, 0.25], ["F", "8j", 0.3592, 0.8592, 0.25]], "relaxed_in": "r²SCAN", "starting_structure": "a calculated one from the Open Quantum Materials Database"}, "ground_state": {"method": "r²SCAN", "program": "dft", "energy_above_hull_meV_per_atom": 7, "magnetic_order": "none"}, "notes_on_the_results": {"notes": ["Without the coupling, the conduction edge at the zone-boundary point k = (0.5, 0.5, 0) has three levels within 2.16 eV. With it, the second pair of levels there lies 1.87 eV higher than the first, and the third 2.74 eV higher. The closest fit to one threefold level has a split-off energy of 1.35 eV. That doesn't count as a value, since levels so far apart may be unrelated, and fit by chance.", "Without the coupling, the valence edge isn't a threefold level that lies clear of the other bands, so it gets no split-off energy.", "Spins at the valence edge: the band's two branches lie within 1 meV of each other. Near the zone-boundary point k = (0, 0, 1) they have no splitting that is linear in k, or one with a coefficient under 0.05 eV Å. The fit gives about 0.009, which is too small to be resolved here.", "Spins at the conduction edge: the band's two branches lie 36 meV apart. The edge lies 0.065 Å⁻¹ from the zone-boundary point k = (0.5, 0.5, 0), where time reversal makes them meet, and 5.8 meV lower than the band there. Near that point they part by 2αk, with a linear coefficient α of 0.28 eV Å along [1 −1 0] and 0.09 across it. The spins point towards the point or away from it, in a radial pattern, one way where k lies along [0 0 1] and the other way where it lies across that. Their component along any one axis makes up at most 87% of their squared length, with each direction of k weighted by its splitting squared. The points that are equivalent to it, or nearly, have other axes, and over them all the share is 47%. Rashba's pattern makes up 0% of the spins' squared length, with the same weights."]}, "run_times": {"this_property": ["r²SCAN+SOC single point with band energies (8 atoms, 72 k-points, with a search for the band edges over many further k-points): 9 s on 16 vCPUs (AMD EPYC)."]}}